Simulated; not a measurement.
{"formula": "RbIn5I6", "space_group": "C2/m", "property": "relaxed structure and formation energy", "method": {"name": "r²SCAN+rVV10", "program": "our DFT code"}, "notes": ["A learned potential took the relaxation's first steps, and DFT finished it. No distortion of lower symmetry was looked for, except any that an order of spins or orbitals brings, so the crystal may be unstable against one.", "The values with spin–orbit coupling rest on a further run, with no atom moved. All the others leave it out. In our tests on six compounds, our DFT code and VASP differed by 0.01 eV per atom on average in the coupling's effect on the formation energy.", "The hull is built from a list of measured and predicted phases of these elements, in the same method. Most of those were relaxed by a learned potential and then loosely by DFT, which in a few left the potential's cell as it was.", "A label such as In1 counts that element's sites, in the structure's order.", "The formation energy is relative to bcc Rb, fcc In and solid I₂.", "Our list of phases has no other structure of this formula, so none was compared.", "The gap of a halide in r²SCAN+rVV10 is typically 25 to 35% too narrow, by our tests."], "structure": {"cell": {"a": 8.553, "b": 14.673, "c": 8.529, "beta": 109.16}, "sites": [["Rb", "2a", 0, 0, 0], ["In", "2d", 0, 0.5, 0.5], ["In", "4g", 0, 0.3315, 0], ["In", "4h", 0, 0.1619, 0.5], ["I", "4i", 0.2641, 0, 0.7547], ["I", "8j", 0.2412, 0.3286, 0.7413]], "relaxed_in": "r²SCAN+rVV10", "before_relaxation": {"source": "a calculated one from the Alexandria database", "space_group": "C2/m", "cell": {"a": 8.693, "b": 15.063, "c": 8.701, "beta": 109.47}, "sites": [["Rb", "2a", 0, 0, 0], ["In", "2d", 0, 0.5, 0.5], ["In", "4g", 0, 0.3324, 0], ["In", "4h", 0, 0.1634, 0.5], ["I", "4i", 0.2614, 0, 0.7505], ["I", "8j", 0.2423, 0.3283, 0.7431]]}}, "values": {"formation_energy_eV_per_atom": -0.661, "energy_above_hull_meV_per_atom": 59, "cohesive_energy_eV_per_atom": 2.56, "band_gap_eV": 1.74, "gap_is_direct": true, "least_direct_gap_eV": 1.74, "density_g_per_cm3": 4.67, "volume_Å3_per_atom": 42.13, "magnetic_order": "none", "formation_energy_with_spin_orbit_eV_per_atom": -0.645, "band_gap_with_spin_orbit_eV": 1.68, "least_direct_gap_with_spin_orbit_eV": 1.68, "dimensions_of_bonding": 3, "is_polar": false, "nearest_neighbours_Å": {"In–I": 3.42, "Rb–I": 3.55}, "neighbours": {"Rb": "6 I (2 at 3.55 and 4 at 3.59 Å) [RbI₆ octahedron]", "In1": "6 I (2 at 3.42 and 4 at 3.47 Å) [InI₆ octahedron]", "In2": "6 I (2 at 3.43 and 4 at 3.48 Å) [InI₆ octahedron, angles 88 to 95°]", "In3": "6 I (2 at 3.42, 2 at 3.48 and 2 at 3.50 Å) [InI₆ octahedron, angles 87 to 94°]", "I1": "5 In (1 at 3.42, 2 at 3.43 and 2 at 3.50 Å) and 1 Rb at 3.55 Å", "I2": "5 In (1 at 3.42, 1 at 3.47 and 3 at 3.48 Å) and 1 Rb at 3.59 Å"}, "lowest_mixture_of_other_formulas": [{"formula": "InI", "space_group": "Cmcm", "share_of_atoms": 0.833, "formation_energy_eV_per_atom": -0.522, "structure_is_from": "the Materials Project"}, {"formula": "RbI", "space_group": "Fm-3m", "share_of_atoms": 0.167, "formation_energy_eV_per_atom": -1.71, "structure_is_from": "the Materials Project"}], "energy_above_that_mixture_meV_per_atom": 59}, "notes_on_the_results": {"notes": ["Through their 6 I, In1 and In3 each share edges with 10 In, and corners with 4 In (In–I–In 176°). Through its 6 I, In2 shares edges with 9 In, and corners with 6 In (In–I–In 176°). That count leaves out Rb.", "The relaxed crystal is itself among the listed phases, one from Alexandria.", "No moments survive from a start with parallel spins.", "The band gap is direct, at the zone-boundary point k = (0, 1, 0). Here k is in the reciprocal axes of the conventional cell."], "on_the_method": {"known_error": "On compounds with a large volume per atom in our tests, it missed measured formation enthalpies by 0.06 eV per atom and volumes by 1.7% on average. Its competing phases and elements may have used any of our builds. Put on one zero, their energies agreed within 0.13 meV per atom in nine of ten, but about one magnetic run in fifty ended in another state."}}, "run_times": {"relaxation_and_ground_state": ["The learned potential PET-MAD, first guess at the structure, which DFT may not use (12 atoms): 12 s on 4 vCPUs (Intel Xeon).", "Our DFT code, r²SCAN+rVV10 single point (12 atoms, 3×3×3 k-mesh, spin-polarised): 9 s on 16 vCPUs (Intel Xeon).", "Our DFT code, r²SCAN+rVV10 single point (12 atoms, 16 k-points): 9 s on 4 vCPUs (Intel Xeon).", "Our DFT code, r²SCAN+rVV10 relaxation, 2 runs (12 atoms): 9 s (84 k-points, 2 steps) and 19 s (3×3×3 k-mesh, 6 steps) on 16 vCPUs (Intel Xeon).", "Our DFT code, r²SCAN+rVV10 single point with band energies, 2 runs (12 atoms, 3×3×3 k-mesh): 7 s (bands at 17 k-points) and 15 s (bands at 51 k-points) on 16 vCPUs (Intel Xeon).", "Our DFT code, r²SCAN+rVV10+SOC single point with band energies (12 atoms, 16 k-points, bands at 8 k-points): 9 s on 16 vCPUs (AMD EPYC).", "Together these used 20 vCPU-minutes."]}}